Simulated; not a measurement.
{"series": "recombinative desorption, as the reaction changes (crystal: InN; face: (0001)-2×2 with N adatoms; cover of the other sites: H; site: an adatom and the nearest rest atom)", "what_changes": "the reaction", "about": "These values are gathered from the members' own records, and the series may have further members that aren't given here. A pair of members is compared in the methods that have both. The methods disagree on it if two put it in opposite orders, each by more than any stated margin, and it's otherwise too close to tell if one is within that margin. Signs are counted likewise. A percentage is null where the mean size is within the margin. Agreement between methods doesn't show that they're right.", "quantities": [{"quantity": "the barrier from the lowest earlier minimum on the surface to the saddle, in eV", "methods_and_checks": ["Plane-wave PAW DFT on slabs in the DFT code, with no zero-point terms. A learned potential proposed the structures, r²SCAN+rVV10 converged them, and any other method is a single point on those. This sort of step missed our check against measurements. Against 6 measured barriers to the desorption of H₂ from Si, Ge and diamond, and of HCl and HBr from Ge, with zero-point terms added and the lowest of our mechanisms for each, r²SCAN+rVV10 was off by 0.33 eV on average (15% of their mean size), and too high in 4. On the same structures the error was 0.34 eV (15%) in HSE06-D3(BJ), 0.43 eV (19%) in rev-vdW-DF2, 0.49 eV (21%) in RPBE. Of 8 differences over 0.3 eV between those cases, r²SCAN+rVV10 had the right sign in 8, and was off by 0.63 eV (39%) on average. Most of the references rest on desorption peaks with an assumed prefactor, and are uncertain by about 15%. The largest misses, on diamond, are each for one mechanism. RPBE has no dispersion term, so can put a state that dispersion binds, as it does a large adsorbed molecule, far too high. The methods' agreement is therefore also counted without it."], "members": [{"member": "CH₃* + H* → CH₄(g), at an adatom and the nearest rest atom (N–CH₃ and In–H)", "note": "Its own record lists a doubt.", "r²SCAN+rVV10": 3.91, "HSE06-D3(BJ)": 4.28, "rev-vdW-DF2": 3.7, "RPBE": 3.83}, {"member": "Cl* + H* → HCl(g), at an adatom and the nearest rest atom (N–H and In–Cl)", "note": "The path rises with no saddle."}, {"member": "C₂H₅* + H* → C₂H₆(g), at an adatom and the nearest rest atom (N–C₂H₅ and In–H)", "note": "Its own record lists a doubt.", "r²SCAN+rVV10": 3.83, "HSE06-D3(BJ)": 4.19, "rev-vdW-DF2": 3.62, "RPBE": 3.62}, {"member": "H* + H* → H₂(g), at an adatom and the nearest rest atom (N–H and In–H)", "note": "Its own record lists a doubt.", "r²SCAN+rVV10": 2.79, "HSE06-D3(BJ)": 2.96, "rev-vdW-DF2": 2.53, "RPBE": 2.54}, {"member": "NH₂* + H* → NH₃(g), at an adatom and the nearest rest atom (N–H and In–NH₂)", "note": "Its own record lists a doubt.", "r²SCAN+rVV10": 1.92, "HSE06-D3(BJ)": 1.98, "rev-vdW-DF2": 1.69, "RPBE": 1.66}, {"member": "OH* + H* → H₂O(g), at an adatom and the nearest rest atom (N–H and In–OH)", "note": "The path rises with no saddle."}, {"member": "SiH₃* + H* → SiH₄(g), at an adatom and the nearest rest atom (N–SiH₃ and In–H)", "note": "Its own record lists a doubt.", "r²SCAN+rVV10": 2.81, "HSE06-D3(BJ)": 2.95, "rev-vdW-DF2": 2.54, "RPBE": 2.47}], "agreement": {"margin": 0.03, "all methods but RPBE": {"on_each_member's_sign": {"agree": 5, "disagree": 0}, "on_each_pair's_order": {"agree": 9, "disagree": 0, "too_close_to_tell": 1}}, "all methods": {"on_each_member's_sign": {"agree": 5, "disagree": 0}, "on_each_pair's_order": {"agree": 9, "disagree": 0, "too_close_to_tell": 1}}, "HSE06-D3(BJ) against r²SCAN+rVV10": {"on_each_member's_sign": {"agree": 5, "disagree": 0}, "on_each_pair's_order": {"agree": 9, "disagree": 0, "too_close_to_tell": 1}, "mean_difference": 0.22, "mean_absolute_difference_as_percent_of_the_mean_size": 7.2, "mean_absolute_difference_in_changes_between_members_as_percent_of_their_mean_size": 16.7}, "rev-vdW-DF2 against r²SCAN+rVV10": {"on_each_member's_sign": {"agree": 5, "disagree": 0}, "on_each_pair's_order": {"agree": 9, "disagree": 0, "too_close_to_tell": 1}, "mean_difference": -0.236, "mean_absolute_difference_as_percent_of_the_mean_size": 7.7, "mean_absolute_difference_in_changes_between_members_as_percent_of_their_mean_size": 3.4}, "RPBE against r²SCAN+rVV10": {"on_each_member's_sign": {"agree": 5, "disagree": 0}, "on_each_pair's_order": {"agree": 9, "disagree": 0, "too_close_to_tell": 1}, "mean_difference": -0.228, "mean_absolute_difference_as_percent_of_the_mean_size": 7.5, "mean_absolute_difference_in_changes_between_members_as_percent_of_their_mean_size": 11.4}}}, {"quantity": "the largest rise on the whole way from the reactants to the products, any desorption included, in eV", "methods_and_checks": ["Plane-wave PAW DFT on slabs in the DFT code, with no zero-point terms. A learned potential proposed the structures, r²SCAN+rVV10 converged them, and any other method is a single point on those. This sort of step missed our check against measurements. Against 6 measured barriers to the desorption of H₂ from Si, Ge and diamond, and of HCl and HBr from Ge, with zero-point terms added and the lowest of our mechanisms for each, r²SCAN+rVV10 was off by 0.33 eV on average (15% of their mean size), and too high in 4. On the same structures the error was 0.34 eV (15%) in HSE06-D3(BJ), 0.43 eV (19%) in rev-vdW-DF2, 0.49 eV (21%) in RPBE. Of 8 differences over 0.3 eV between those cases, r²SCAN+rVV10 had the right sign in 8, and was off by 0.63 eV (39%) on average. Most of the references rest on desorption peaks with an assumed prefactor, and are uncertain by about 15%. The largest misses, on diamond, are each for one mechanism. RPBE has no dispersion term, so can put a state that dispersion binds, as it does a large adsorbed molecule, far too high. The methods' agreement is therefore also counted without it."], "members": [{"member": "CH₃* + H* → CH₄(g), at an adatom and the nearest rest atom (N–CH₃ and In–H)", "note": "Its own record lists a doubt.", "r²SCAN+rVV10": 3.91, "HSE06-D3(BJ)": 4.28, "rev-vdW-DF2": 3.7, "RPBE": 3.83}, {"member": "Cl* + H* → HCl(g), at an adatom and the nearest rest atom (N–H and In–Cl)", "note": "No saddle was found. Its own record lists a doubt.", "r²SCAN+rVV10": 4.31, "HSE06-D3(BJ)": 4.48, "rev-vdW-DF2": 3.86, "RPBE": 3.48}, {"member": "C₂H₅* + H* → C₂H₆(g), at an adatom and the nearest rest atom (N–C₂H₅ and In–H)", "note": "Its own record lists a doubt.", "r²SCAN+rVV10": 3.83, "HSE06-D3(BJ)": 4.19, "rev-vdW-DF2": 3.62, "RPBE": 3.62}, {"member": "H* + H* → H₂(g), at an adatom and the nearest rest atom (N–H and In–H)", "note": "Its own record lists a doubt.", "r²SCAN+rVV10": 2.79, "HSE06-D3(BJ)": 2.96, "rev-vdW-DF2": 2.53, "RPBE": 2.54}, {"member": "NH₂* + H* → NH₃(g), at an adatom and the nearest rest atom (N–H and In–NH₂)", "note": "Its own record lists a doubt.", "r²SCAN+rVV10": 2.8, "HSE06-D3(BJ)": 2.86, "rev-vdW-DF2": 2.42, "RPBE": 1.91}, {"member": "OH* + H* → H₂O(g), at an adatom and the nearest rest atom (N–H and In–OH)", "note": "No saddle was found. Its own record lists a doubt.", "r²SCAN+rVV10": 3.26, "HSE06-D3(BJ)": 3.2, "rev-vdW-DF2": 2.83, "RPBE": 2.36}, {"member": "SiH₃* + H* → SiH₄(g), at an adatom and the nearest rest atom (N–SiH₃ and In–H)", "note": "Its own record lists a doubt.", "r²SCAN+rVV10": 3.22, "HSE06-D3(BJ)": 3.48, "rev-vdW-DF2": 2.85, "RPBE": 2.47}], "agreement": {"margin": 0.03, "all methods but RPBE": {"on_each_member's_sign": {"agree": 7, "disagree": 0}, "on_each_pair's_order": {"agree": 19, "disagree": 1, "too_close_to_tell": 1}}, "all methods": {"on_each_member's_sign": {"agree": 7, "disagree": 0}, "on_each_pair's_order": {"agree": 15, "disagree": 5, "too_close_to_tell": 1}}, "HSE06-D3(BJ) against r²SCAN+rVV10": {"on_each_member's_sign": {"agree": 7, "disagree": 0}, "on_each_pair's_order": {"agree": 19, "disagree": 1, "too_close_to_tell": 1}, "mean_difference": 0.19, "mean_absolute_difference_as_percent_of_the_mean_size": 6.0, "mean_absolute_difference_in_changes_between_members_as_percent_of_their_mean_size": 26.8}, "rev-vdW-DF2 against r²SCAN+rVV10": {"on_each_member's_sign": {"agree": 7, "disagree": 0}, "on_each_pair's_order": {"agree": 19, "disagree": 0, "too_close_to_tell": 2}, "mean_difference": -0.33, "mean_absolute_difference_as_percent_of_the_mean_size": 9.6, "mean_absolute_difference_in_changes_between_members_as_percent_of_their_mean_size": 17.3}, "RPBE against r²SCAN+rVV10": {"on_each_member's_sign": {"agree": 7, "disagree": 0}, "on_each_pair's_order": {"agree": 15, "disagree": 5, "too_close_to_tell": 1}, "mean_difference": -0.559, "mean_absolute_difference_as_percent_of_the_mean_size": 16.2, "mean_absolute_difference_in_changes_between_members_as_percent_of_their_mean_size": 59.5}}}, {"quantity": "the reaction energy, in eV", "methods_and_checks": ["Plane-wave PAW DFT on slabs in the DFT code, with no zero-point terms. A learned potential proposed the structures, r²SCAN+rVV10 converged them, and any other method is a single point on those. This sort of step missed our check against measurements. Against 6 measured barriers to the desorption of H₂ from Si, Ge and diamond, and of HCl and HBr from Ge, with zero-point terms added and the lowest of our mechanisms for each, r²SCAN+rVV10 was off by 0.33 eV on average (15% of their mean size), and too high in 4. On the same structures the error was 0.34 eV (15%) in HSE06-D3(BJ), 0.43 eV (19%) in rev-vdW-DF2, 0.49 eV (21%) in RPBE. Of 8 differences over 0.3 eV between those cases, r²SCAN+rVV10 had the right sign in 8, and was off by 0.63 eV (39%) on average. Most of the references rest on desorption peaks with an assumed prefactor, and are uncertain by about 15%. The largest misses, on diamond, are each for one mechanism. RPBE has no dispersion term, so can put a state that dispersion binds, as it does a large adsorbed molecule, far too high. The methods' agreement is therefore also counted without it."], "members": [{"member": "CH₃* + H* → CH₄(g), at an adatom and the nearest rest atom (N–CH₃ and In–H)", "note": "Its own record lists a doubt.", "r²SCAN+rVV10": 1.51, "HSE06-D3(BJ)": 1.73, "rev-vdW-DF2": 1.34, "RPBE": 0.92}, {"member": "Cl* + H* → HCl(g), at an adatom and the nearest rest atom (N–H and In–Cl)", "note": "Its own record lists a doubt.", "r²SCAN+rVV10": 4.31, "HSE06-D3(BJ)": 4.48, "rev-vdW-DF2": 3.86, "RPBE": 3.48}, {"member": "C₂H₅* + H* → C₂H₆(g), at an adatom and the nearest rest atom (N–C₂H₅ and In–H)", "note": "Its own record lists a doubt.", "r²SCAN+rVV10": 1.8, "HSE06-D3(BJ)": 2.01, "rev-vdW-DF2": 1.6, "RPBE": 1.0}, {"member": "H* + H* → H₂(g), at an adatom and the nearest rest atom (N–H and In–H)", "note": "Its own record lists a doubt.", "r²SCAN+rVV10": 2.67, "HSE06-D3(BJ)": 2.88, "rev-vdW-DF2": 2.34, "RPBE": 2.15}, {"member": "NH₂* + H* → NH₃(g), at an adatom and the nearest rest atom (N–H and In–NH₂)", "note": "Its own record lists a doubt.", "r²SCAN+rVV10": 2.8, "HSE06-D3(BJ)": 2.86, "rev-vdW-DF2": 2.42, "RPBE": 1.91}, {"member": "OH* + H* → H₂O(g), at an adatom and the nearest rest atom (N–H and In–OH)", "note": "Its own record lists a doubt.", "r²SCAN+rVV10": 3.26, "HSE06-D3(BJ)": 3.2, "rev-vdW-DF2": 2.83, "RPBE": 2.36}, {"member": "SiH₃* + H* → SiH₄(g), at an adatom and the nearest rest atom (N–SiH₃ and In–H)", "note": "Its own record lists a doubt.", "r²SCAN+rVV10": 3.22, "HSE06-D3(BJ)": 3.48, "rev-vdW-DF2": 2.85, "RPBE": 2.39}], "agreement": {"margin": 0.03, "all methods but RPBE": {"on_each_member's_sign": {"agree": 7, "disagree": 0}, "on_each_pair's_order": {"agree": 19, "disagree": 1, "too_close_to_tell": 1}}, "all methods": {"on_each_member's_sign": {"agree": 7, "disagree": 0}, "on_each_pair's_order": {"agree": 19, "disagree": 2}}, "HSE06-D3(BJ) against r²SCAN+rVV10": {"on_each_member's_sign": {"agree": 7, "disagree": 0}, "on_each_pair's_order": {"agree": 19, "disagree": 1, "too_close_to_tell": 1}, "mean_difference": 0.153, "mean_absolute_difference_as_percent_of_the_mean_size": 6.1, "mean_absolute_difference_in_changes_between_members_as_percent_of_their_mean_size": 11.1}, "rev-vdW-DF2 against r²SCAN+rVV10": {"on_each_member's_sign": {"agree": 7, "disagree": 0}, "on_each_pair's_order": {"agree": 20, "disagree": 0, "too_close_to_tell": 1}, "mean_difference": -0.333, "mean_absolute_difference_as_percent_of_the_mean_size": 11.9, "mean_absolute_difference_in_changes_between_members_as_percent_of_their_mean_size": 11.4}, "RPBE against r²SCAN+rVV10": {"on_each_member's_sign": {"agree": 7, "disagree": 0}, "on_each_pair's_order": {"agree": 19, "disagree": 1, "too_close_to_tell": 1}, "mean_difference": -0.766, "mean_absolute_difference_as_percent_of_the_mean_size": 27.4, "mean_absolute_difference_in_changes_between_members_as_percent_of_their_mean_size": 14.9}}}]}